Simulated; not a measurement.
{"formula": "ScNb2C2", "space_group": "C2/c", "property": "orbital make-up of the electronic states", "method": {"name": "r²SCAN, with Löwdin's projections of the states", "program": "our DFT code", "known_error": "In our tests on 61 crystals, our DFT code and VASP agreed within 0.05 eV on a centre and 1 point on a share nine times in ten, but another choice of orbitals often changes a share by 10 to 60% of itself, and typically moves a centre by 0.1 eV, or by 0.3 for an early metal's d and 0.7 for a metal's p."}, "notes": ["Our DFT code projects the states on free atoms' orbitals, made orthogonal by Löwdin's method, and our own script averages over energy, so counts and shares are approximate.", "A shell's centre is the mean energy of the middle 80% of its filled states, over all its element's atoms, and its marks are the means around their 10% and 90% points. Its count includes its share of the bonds, so a formally empty shell has one too.", "Energies are from the Fermi level, and states are counted down to −17 eV. A shell may have gaps between its marks, so its centre is a mean and needn't be a level. Weight in a distant band can pull a mark far out, and the centre too.", "Densities of states are of both spins, and are converged to about 5%, except beside narrow peaks and in dips. Those at the Fermi level are averaged over about 0.1 eV, so beside a steep edge they take in its tail.", "The rest of the states lies in shells that aren't named, such as most elements' outer s, or in no orbital, as between the atoms. Most metals' empty p shells aren't projected on, so their neighbours' counts and shares take in part of that weight.", "The d shell of Sc is wide enough to take in part of the neighbours' states, so its weight in the filled states and at the Fermi level can be too high."], "structure": {"cell": {"a": 5.553, "b": 9.539, "c": 5.561, "beta": 110.42}, "sites": [["Sc", "4e", 0, 0.0814, 0.25], ["Nb", "4e", 0, 0.4401, 0.25], ["Nb", "4e", 0, 0.7559, 0.25], ["C", "8f", 0.2396, 0.4132, 0.002]], "relaxed_in": "r²SCAN", "starting_structure": "a calculated one from the Alexandria database"}, "values": {"filled_shells": {"Sc 3d": {"electrons_per_atom": 1.8, "centre_eV": -2.44, "lower_mark_eV": null, "upper_mark_eV": -0.4}, "Nb 4d": {"electrons_per_atom": 4.0, "centre_eV": -2.95, "lower_mark_eV": null, "upper_mark_eV": -0.6}, "C 2p": {"electrons_per_atom": 3.3, "centre_eV": -3.66, "lower_mark_eV": -5.2, "upper_mark_eV": -2.1}}, "states_at_the_fermi_level_per_eV_per_atom": 0.37, "mean_states_per_eV_per_atom_in_ranges_from_the_fermi_level": {"−1.5 to 0 eV": 0.48, "−0.3 to 0 eV": 0.42, "0 to 0.3 eV": 0.42, "0 to 1.5 eV": 0.45}, "shares_at_the_fermi_level_percent": {"Nb 4d": 64, "Sc 3d": 22, "C 2p": 10, "the rest": 4}, "states_at_the_fermi_level_per_eV_per_atom_of_its_element": {"Sc 3d": 0.41, "Nb 4d": 0.58, "C 2p": 0.091}}, "ground_state": {"method": "r²SCAN", "program": "our DFT code", "energy_above_hull_meV_per_atom": 57, "magnetic_order": "none"}, "notes_on_the_results": {"notes": ["Part of Sc 3d lies far down, among the s bands, which pull its lower mark down to −7.6 eV, so that isn't given as a value.", "Part of Nb 4d lies far down, among the s bands, which pull its lower mark down to −7.8 eV, so that isn't given as a value.", "Within 1.5 eV of the Fermi level the density of states, per eV and atom and averaged over about 0.1 eV, is highest (0.60) at −1.35 eV. Within 1.5 eV of the Fermi level it is lowest (0.36) at −0.05 eV."]}, "run_times": {"this_property": ["Our DFT code, r²SCAN single point with density of states (10 atoms, 448 k-points, 2,925-point k-mesh for the density of states): 43 s on 16 vCPUs (AMD EPYC)."]}}